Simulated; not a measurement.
{"property": "formation energy and charge levels of a defect in a 2D semiconductor or insulator", "host": "monolayer MoTe₂ (2H)", "formula": "MoTe2", "defect": "Nb on a site of Mo beside P on a site of Te", "symbol": "Nb_Mo–P_Te", "series": ["Atoms on a site of Mo, beside P on a site of Te, in monolayer MoTe₂, with what is put in changing", "Monolayers with Nb on the site of a cation beside P on the site of an anion, with the host changing"], "method": "Plane-wave PAW DFT in our DFT code, on a free-standing monolayer that repeats only in its plane, with no symmetry and no vibrations. r²SCAN+rVV10 made 76 rough relaxations in a cell of 36 sites at one k-point, from different sites, remade bonds, random moves and net spins, and from the lowest neutral shapes among 120 relaxations in a learned potential. The search had no starts from the learned potential PET-MAD. In 3,051 other cases its starts gave a neutral form over 0.1 eV (4% of a typical gap) below the other first starts' in 1.0%, and such a form of another defect in 2.4%. That test covered only neutral states. r²SCAN+rVV10 relaxed the lowest few at each charge in the main cell of 108 sites at Γ, and HSE06, which has no dispersion here, relaxed the lowest few of those, and each charge's shape at the next. r²SCAN+rVV10 also tried HSE06's lowest. rev-vdW-DF2 relaxed only r²SCAN+rVV10's lowest, or failing that HSE06's. Each of these three functionals has its own lattice, which is held. Forces were brought under 0.025 eV/Å. The charges from −2 to +2 were tried. The screened hybrid is a single point on HSE06's structure. It is r²SCAN with a share of exact exchange that follows the sheet's calculated screening, from 5% at short range to 100% at long range. Spin–orbit coupling is only in the values that name it, which are single points with any moment along the normal. Each listed charge's lowest state in the main cell was tested by our DFT code's search for lower electronic states. A charged cell is corrected to a lone defect by our own form of the dielectric-slab correction (after Komsa and others, Phys. Rev. X 4, 031044), with r²SCAN+rVV10's static polarisabilities and the far atoms' potentials.", "lab_check_and_known_error": "This kind missed its lab check for levels, sites and ionisation energies, and passed it for the type of doping. The levels were measured by tunnelling in Mo and W dichalcogenides on substrates, while these sheets are free, and are themselves uncertain by 0.1 to 0.35 eV. With spin–orbit shifts added, HSE06's one-electron levels missed 21 measured depths by 0.30 eV on average (14% of the gap, against a mark of 10%), mostly by being shallower, and ordered 87% of clearly different pairs rightly. Its charge transition levels missed 12 by 0.29 eV (15%), the screened hybrid's by 0.27 (14%), and both ordered only 55% rightly. HSE06 had the measured type of doping in 24 of 26 cases, and the site, shape or spin in 10 of 14, some of them measured on thicker crystals, and two hosts' ionisation energies missed by 3% on average. Before doubtful measurements were set aside those were 25 of 29, 10 of 15 and, for three hosts, 6%. No formation energy was checked against a measurement. In r²SCAN+rVV10, and mostly in Mo and W dichalcogenides, a cell about twice as large moved formation energies and levels by 0.02 eV on average (under 1% of the mean energy or gap), though a shallow carrier's can move by 0.2. In that functional VASP repeated 49 formation energies to 0.02 eV on average (0.7% of their mean size), and 99 levels to under 0.01 eV (0.3% of the gap). In 59 cases from across this kind, a search with three times the starts found an HSE06 state that was over 0.1 eV lower (4% of a typical gap) at 10 of 195 charges, by up to 0.85 eV, though at none in a Mo or W dichalcogenide.", "definitions": "A defect counts as named while its guests stay near their sites and no other atom leaves its own by most of a bond. Other defects of the same atoms, such as swaps, weren't searched in full. Charge transition levels are thermodynamic, between the lowest shapes and spins found at each charge, and include the weakly screened energy of charging a sheet in vacuum. Of the band gaps, only the screened hybrid's and G₀W₀'s have that energy too, so a level just beyond another method's edge (a negative depth) can be inside a free sheet's gap. The screened hybrid's depths can be a few tenths of an eV too large, as its gap is mostly wider than G₀W₀'s and lacks spin–orbit coupling. A substrate or a dielectric would narrow the gap, and make donors and acceptors shallower. A carrier spreads over the cell if its mean weight on the outer half of the atoms is over 60% of that on all. A charge that is only such a carrier isn't counted, and a method that doesn't hold a charge has no value for its levels. A defect that is positive at mid-gap acts as a donor, and one that is negative as an acceptor, while a neutral one may still be a deep trap. There two charges are given where a level lies within 0.1 eV, and a neutral defect's spread carrier counts as given up. The screening length is 2π times the in-plane polarisability. One-electron levels are Kohn–Sham eigenvalues above that method's valence band, aligned by the far atoms with no charge correction. They're among the ten bands on either side of the last filled one, less those that spread over the cell. Without spin or spin–orbit coupling each holds two electrons. HSE06's solid reservoirs have r²SCAN+rVV10's cells, which are scaled to its own minimum unless they hold layers, chains or molecules. In a limit that is rich in one of the host's elements, the monolayer sets the other's, and no further compound is considered. A method in which the monolayer is unstable against its elements has no such limits. Heights count from the bent sheet, and nearest atoms are in Å from the defect's middle, with z along the normal. Moments are Hirshfeld's. A small v is a vacancy.", "notes": ["In HSE06 the level to the charge +2 lies well inside the valence band, and isn't listed.", "In the screened hybrid the charge +1 is stable over less than 0.15 eV, which is within the method's error."], "host_values": {"lattice_constants_Å": {"HSE06": [3.512], "r²SCAN+rVV10": [3.54], "rev-vdW-DF2": [3.538]}, "bonds_in_HSE06_Å": {"Mo–Te": [2.7]}, "band_gap_eV": {"HSE06": 1.57, "screened hybrid": 1.9, "r²SCAN+rVV10": 1.17, "rev-vdW-DF2": 1.11, "r²SCAN+rVV10 with spin–orbit coupling": 1.04, "G₀W₀ from r²SCAN, on HSE06's structure": 1.67}, "valence_band_from_the_vacuum_eV": {"HSE06": -5.22, "screened hybrid": -5.4, "r²SCAN+rVV10": -5.08, "rev-vdW-DF2": -5.08, "r²SCAN+rVV10 with spin–orbit coupling": -4.95}, "static_screening_length_in_r²SCAN+rVV10_Å": 67.6, "carriers_trapped_by_the_perfect_sheet": {"about": "In the same cells and methods, the sheet with no defect was searched for a pair of holes or of electrons that traps itself, from joined atoms and broken bonds, and in HSE06 for a single carrier, from a few distortions. A positive depth means that they are lower trapped than in the band, and a negative one that the state is metastable. No barrier to trapping was calculated, and none of this was checked against a measurement.", "states": [{"carriers": "an electron", "structure_in_HSE06": "No bond is made or broken. The largest moment is 0.78 μB, on Mo.", "transition": "(0/-1)", "below_the_conduction_band_eV": {"HSE06": -0.06, "screened hybrid": 0.02}}, {"carriers": "two electrons", "structure_in_HSE06": "No bond is made or broken. The largest moment is 0.80 μB, on Mo.", "transition": "(0/-2)", "below_the_conduction_band_eV": {"HSE06": -0.33, "screened hybrid": -0.24}}]}, "formation_energy_eV_per_formula_unit": {"HSE06": -1.0, "r²SCAN+rVV10": -0.66, "rev-vdW-DF2": -0.53}}, "formation_energy_when_neutral_eV": {"from bcc Nb, black P, bcc Mo and solid Te (P3_121)": {"HSE06": -0.09, "r²SCAN+rVV10": -0.08, "rev-vdW-DF2": -0.02}, "on the two limits": "They are lower bounds, since a guest's own compounds with the host's elements may form first, which can raise them by several eV.", "Mo-rich, with Nb from bcc Nb and P from black P": {"HSE06": -0.59, "r²SCAN+rVV10": -0.41, "rev-vdW-DF2": -0.29}, "Te-rich, with Nb from bcc Nb and P from black P": {"HSE06": -1.09, "r²SCAN+rVV10": -0.74, "rev-vdW-DF2": -0.55}}, "energy_to_part_it_into_its_two_neutral_defects_eV": {"HSE06": 0.19, "r²SCAN+rVV10": 0.13, "rev-vdW-DF2": 0.16}, "charge_with_the_Fermi_level_at_mid_gap": {"HSE06": "0 or -1", "screened hybrid": "0 or -1", "r²SCAN+rVV10": "0 or -1", "rev-vdW-DF2": "0 or -1"}, "charges_stable_within_the_gap": {"HSE06": [0, -1, -2], "screened hybrid": [1, 0, -1, -2]}, "charge_transition_levels": [{"transition": "(+1/0)", "from_the_vacuum_eV": {"HSE06": -5.33, "screened hybrid": -5.28, "r²SCAN+rVV10": -5.27}, "above_the_valence_band_eV": {"HSE06": -0.11, "screened hybrid": 0.12, "r²SCAN+rVV10": -0.19}, "below_the_conduction_band_eV": {"HSE06": 1.68, "screened hybrid": 1.78, "r²SCAN+rVV10": 1.36}}, {"transition": "(0/-1)", "from_the_vacuum_eV": {"HSE06": -4.48, "screened hybrid": -4.53, "r²SCAN+rVV10": -4.52, "rev-vdW-DF2": -4.53, "r²SCAN+rVV10 with spin–orbit coupling": -4.52}, "above_the_valence_band_eV": {"HSE06": 0.74, "screened hybrid": 0.87, "r²SCAN+rVV10": 0.55, "rev-vdW-DF2": 0.55, "r²SCAN+rVV10 with spin–orbit coupling": 0.43}, "below_the_conduction_band_eV": {"HSE06": 0.83, "screened hybrid": 1.03, "r²SCAN+rVV10": 0.62, "rev-vdW-DF2": 0.56, "r²SCAN+rVV10 with spin–orbit coupling": 0.61}}, {"transition": "(-1/-2)", "from_the_vacuum_eV": {"HSE06": -3.82, "screened hybrid": -3.81, "r²SCAN+rVV10": -3.82, "rev-vdW-DF2": -3.89, "r²SCAN+rVV10 with spin–orbit coupling": -3.81}, "above_the_valence_band_eV": {"HSE06": 1.4, "screened hybrid": 1.59, "r²SCAN+rVV10": 1.25, "rev-vdW-DF2": 1.19, "r²SCAN+rVV10 with spin–orbit coupling": 1.14}, "below_the_conduction_band_eV": {"HSE06": 0.17, "screened hybrid": 0.31, "r²SCAN+rVV10": -0.08, "rev-vdW-DF2": -0.08, "r²SCAN+rVV10 with spin–orbit coupling": -0.1}}], "agreement_of_the_methods": "HSE06, r²SCAN+rVV10 and rev-vdW-DF2 all put the formation energy from the elements within 0.15 eV of zero. HSE06, screened hybrid, r²SCAN+rVV10 and rev-vdW-DF2 agree on its charge at mid-gap, though a level lies close to there. From the vacuum, the 3 functionals' (+1/0) levels span 0.06 eV, or 4% of HSE06's gap. From the vacuum, the 4 functionals' (0/-1) levels span 0.05 eV, or 3% of HSE06's gap. From the vacuum, the 4 functionals' (-1/-2) levels span 0.08 eV, or 5% of HSE06's gap.", "states": [{"charge": 1, "method": "HSE06", "net_spin_μB": 1, "structure": "One Nb lies 0.06 Å along the normal and 0.21 Å sideways from a site of Mo, with 1 P at 2.42 Å, 5 Te at 2.73 (×4) and 2.85 Å and 4 Mo at 3.32 (×2) and 3.49 (×2) Å. One P lies 0.97 Å inwards from a site of Te, with 2 Mo at 2.35 Å, 1 Nb at 2.42 Å and 1 Te at 2.59 Å. The two sites are 2.71 Å apart. The Nb and the P are 2.42 Å apart.", "largest_moments_μB": ["Mo 0.21", "Mo 0.21", "Mo 0.12", "Mo 0.12", "Mo 0.09", "Mo 0.09"], "Bader_charges_e": ["Nb +1.20", "P -0.57"], "one_electron_levels_in_the_gap_eV": {"HSE06": ["1.22: up, empty, 32% on Te, 31% on P, 30% on Mo, 7% on Nb", "1.42: up, empty, 78% on Mo, 18% on Te", "1.52: up, empty, 70% on Mo, 21% on Te, 8% on Nb", "0.30: down, empty, 60% on Mo, 31% on Te, 7% on Nb", "1.23: down, empty, 33% on Te, 31% on Mo, 30% on P, 6% on Nb"]}, "charge_correction_eV": 0.65, "nearest_atoms": ["Nb 0.00 -1.13 -0.10", "P 0.00 1.13 0.76", "Mo -1.89 2.23 -0.10", "Mo 1.89 2.23 -0.10", "Te 0.00 1.15 -1.82", "Te 1.83 -2.00 -1.92", "Te -1.83 -2.00 -1.92", "Te 1.78 -1.94 1.80", "Te -1.79 -1.94 1.80", "Mo 1.75 -3.95 -0.03", "Mo -1.75 -3.95 -0.03", "Mo 3.48 -0.90 -0.05", "Mo -3.48 -0.90 -0.05", "Te 3.49 1.11 1.75", "Te -3.49 1.11 1.75", "Te -1.75 4.15 1.77", "Te 1.75 4.15 1.77", "Mo 0.00 5.09 -0.06"], "next_states_found": [{"higher_by_eV": {"HSE06": 0.23}, "net_spin_μB": 3, "structure": "One Nb lies 0.09 Å sideways from a site of Mo, with 1 P at 2.42 Å, 5 Te at 2.78 Å and 6 Mo at 3.46 (×2), 3.57 (×2) and 3.66 (×2) Å. One P lies 0.46 Å inwards and 0.08 Å sideways from a site of Te, with 2 Mo at 2.39 Å and 1 Nb at 2.42 Å. The two sites are 2.71 Å apart. The Nb and the P are 2.42 Å apart."}]}, {"charge": 0, "method": "HSE06", "net_spin_μB": 0, "structure": "One Nb lies 0.05 Å along the normal and 0.20 Å sideways from a site of Mo, with 1 P at 2.41 Å, 5 Te at 2.73 (×4) and 2.84 Å and 4 Mo at 3.38 (×2) and 3.49 (×2) Å. One P lies 0.97 Å inwards from a site of Te, with 2 Mo at 2.35 Å, 1 Nb at 2.41 Å and 1 Te at 2.59 Å. The two sites are 2.71 Å apart. The Nb and the P are 2.40 Å apart.", "Bader_charges_e": ["Nb +1.20", "P -0.57"], "one_electron_levels_in_the_gap_eV": {"HSE06": ["1.26: empty, 33% on Te, 31% on Mo, 30% on P, 6% on Nb"], "r²SCAN+rVV10 with spin–orbit coupling": ["0.69 (×2): empty"]}, "nearest_atoms": ["Nb 0.00 -1.12 -0.09", "P 0.00 1.12 0.77", "Mo 1.89 2.21 -0.10", "Mo -1.89 2.21 -0.10", "Te 0.00 1.13 -1.82", "Te 1.84 -2.01 -1.91", "Te -1.84 -2.01 -1.91", "Te 1.79 -1.95 1.80", "Te -1.79 -1.95 1.80", "Mo 1.83 -3.96 -0.02", "Mo -1.83 -3.96 -0.02", "Mo 3.48 -0.89 -0.05", "Te 3.48 1.10 1.76", "Mo -3.49 -0.89 -0.05", "Te -3.49 1.10 1.76", "Te -1.75 4.14 1.76", "Te 1.75 4.14 1.76", "Mo 0.00 5.09 -0.06"], "next_states_found": [{"higher_by_eV": {"HSE06": 0.24}, "net_spin_μB": 2, "structure": "One Nb lies on a site of Mo, with 1 P at 2.43 Å, 5 Te at 2.76 (×4) and 2.79 Å and 6 Mo at 3.52 (×4) and 3.54 (×2) Å. One P lies 0.51 Å inwards and 0.06 Å sideways from a site of Te, with 2 Mo at 2.39 Å and 1 Nb at 2.43 Å. The two sites are 2.71 Å apart. The Nb and the P are 2.42 Å apart."}]}, {"charge": -1, "method": "HSE06", "net_spin_μB": 1, "structure": "One Nb lies on a site of Mo, with 1 P at 2.43 Å, 5 Te at 2.76 (×4) and 2.79 Å and 6 Mo at 3.48 (×2), 3.53 (×2) and 3.56 (×2) Å. One P lies 0.51 Å inwards and 0.06 Å sideways from a site of Te, with 2 Mo at 2.37 Å and 1 Nb at 2.43 Å. The two sites are 2.71 Å apart. The Nb and the P are 2.44 Å apart.", "largest_moments_μB": ["P 0.38", "Nb 0.08", "Mo 0.08", "Mo 0.08", "Mo 0.05", "Mo 0.05", "Mo 0.05"], "Bader_charges_e": ["Nb +1.23", "P -0.67"], "one_electron_levels_in_the_gap_eV": {"HSE06": ["0.02: up, filled, 53% on Mo, 26% on Te, 13% on P, 8% on Nb", "0.08: up, filled, 64% on Mo, 23% on Te, 8% on Nb, 6% on P", "0.10: down, filled, 71% on Mo, 23% on Te, 5% on Nb", "0.92: down, empty, 36% on Mo, 29% on P, 28% on Te, 7% on Nb"], "r²SCAN+rVV10 with spin–orbit coupling": ["0.00: filled", "0.48: empty"]}, "charge_correction_eV": 0.65, "nearest_atoms": ["Nb 0.00 -1.03 -0.08", "P 0.00 1.03 1.23", "Mo 1.71 2.01 -0.09", "Mo -1.71 2.01 -0.09", "Te 1.77 -2.06 1.77", "Te -1.77 -2.06 1.77", "Te 1.81 -2.11 -1.86", "Te -1.81 -2.11 -1.86", "Te 0.00 1.02 -1.97", "Te 3.44 0.96 1.73", "Te -3.44 0.96 1.73", "Te 1.73 3.99 1.74", "Te -1.73 3.99 1.74", "Mo 1.77 -4.11 -0.02", "Mo -1.77 -4.11 -0.02", "Mo 3.53 -1.07 -0.04", "Mo -3.53 -1.07 -0.03"]}, {"charge": -2, "method": "HSE06", "net_spin_μB": 0, "structure": "One Nb lies 0.11 Å sideways from a site of Mo, with 1 P at 2.48 Å, 5 Te at 2.77 Å and 6 Mo at 3.37 (×2), 3.54 (×2) and 3.62 (×2) Å. One P lies 0.33 Å inwards and 0.07 Å sideways from a site of Te, with 2 Mo at 2.43 Å and 1 Nb at 2.48 Å. The two sites are 2.71 Å apart. The Nb and the P are 2.48 Å apart.", "Bader_charges_e": ["Nb +1.23", "P -0.74"], "one_electron_levels_in_the_gap_eV": {"HSE06": ["0.17 (×2): filled, 66% on Mo, 26% on Te, 6% on Nb", "0.31: filled, 40% on Mo, 24% on P, 24% on Te, 12% on Nb"], "r²SCAN+rVV10 with spin–orbit coupling": ["0.15 (×2): filled", "0.25 (×2): filled"]}, "charge_correction_eV": 2.65, "nearest_atoms": ["Nb 0.00 -0.99 -0.09", "P 0.00 0.99 1.40", "Mo -1.67 1.93 -0.10", "Mo 1.67 1.93 -0.10", "Te -1.74 -2.08 1.76", "Te 1.74 -2.08 1.76", "Te 0.00 0.98 -2.03", "Te 1.79 -2.14 -1.86", "Te -1.79 -2.14 -1.86", "Te -1.72 3.92 1.72", "Te 1.72 3.91 1.72", "Te 3.41 0.93 1.71", "Te -3.42 0.93 1.71", "Mo -1.76 -4.16 -0.02", "Mo 1.76 -4.16 -0.02", "Mo -3.53 -1.12 -0.05", "Mo 3.53 -1.12 -0.05"]}], "lowest_neutral_shapes_of_the_search": [{"method": "r²SCAN+rVV10, roughly, in the small cell", "above_the_lowest_eV": 0.0, "net_spin_μB": 0, "structure": "One Nb lies 0.16 Å sideways from a site of Mo, with 1 P at 2.40 Å, 5 Te at 2.75 (×4) and 2.85 Å and 6 Mo at 3.42 (×2), 3.51 (×2) and 3.81 (×2) Å. One P lies 0.91 Å inwards from a site of Te, with 2 Mo at 2.35 Å, 1 Nb at 2.40 Å and 1 Te at 2.67 Å. The two sites are 2.71 Å apart. The Nb and the P are 2.40 Å apart."}, {"method": "r²SCAN+rVV10, roughly, in the small cell", "above_the_lowest_eV": 0.21, "net_spin_μB": 2, "structure": "One Nb lies 0.05 Å sideways from a site of Mo, with 1 P at 2.43 Å, 5 Te at 2.78 (×4) and 2.80 Å and 6 Mo at 3.54 (×2), 3.58 (×3) and 3.60 Å. One P lies 0.49 Å inwards and 0.06 Å sideways from a site of Te, with 2 Mo at 2.41 Å and 1 Nb at 2.43 Å. The two sites are 2.72 Å apart. The Nb and the P are 2.44 Å apart."}], "run_times": ["r²SCAN+rVV10 single point in our DFT code (36 atoms): 14 s on 4 vCPUs (AMD EPYC).", "r²SCAN+rVV10 rough relaxations of the search, up to eight in turn, in our DFT code, 18 runs (36 atoms): 91 to 1,984 s each on 4 vCPUs (AMD EPYC 9755).", "relaxations with a learned potential, and not DFT (36 atoms): 2 s on one shared H100.", "r²SCAN+rVV10 single point in our DFT code, 6 runs (108 atoms): 43 to 209 s each on 16 vCPUs (AMD EPYC, AMD EPYC 9755).", "r²SCAN+rVV10 relaxation in our DFT code, 9 runs (108 atoms): 154 to 371 s each on 16 vCPUs (AMD EPYC 9755).", "HSE06 single point in our DFT code (108 atoms): 14 s on one H100.", "HSE06 relaxation in our DFT code, 13 runs (108 atoms): 16 to 63 s each on one H100.", "HSE06 search for a lower electronic state in our DFT code, 5 runs (108 atoms): 55 to 130 s each on one H100.", "screened hybrid single point in our DFT code (108 atoms): 31 s on one H200.", "screened hybrid single point with a search for a lower electronic state in our DFT code, 5 runs (108 atoms): 50 to 145 s each on one H100.", "rev-vdW-DF2 single point in our DFT code (108 atoms): 26 s on 16 vCPUs (AMD EPYC).", "rev-vdW-DF2 relaxation with a search for a lower electronic state in our DFT code, 5 runs (108 atoms): 123 to 381 s each on 16 vCPUs (AMD EPYC 9755).", "r²SCAN+rVV10 search for a lower electronic state in our DFT code, 4 runs (108 atoms): 517 to 898 s each on 16 vCPUs (AMD EPYC 9755, Intel Xeon 6975P-C).", "r²SCAN+rVV10 spin–orbit single point in our DFT code (108 atoms): 15 s on one H200.", "r²SCAN+rVV10 spin–orbit single point with a search for a lower electronic state in our DFT code, 4 runs (108 atoms): 22 to 53 s each on one H100."]}